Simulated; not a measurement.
{"formula": "La3CoIn", "space_group": "C2/m", "property": "electric field gradients and quadrupole couplings", "method": {"name": "r²SCAN", "program": "dft", "known_error": "In our tests on 74 crystals, 83 quadrupole couplings of various elements lay typically 10% from the measured ones, and within 25% four times in five, though small ones can be far off."}, "notes": ["The gradients are for atoms at rest. Vzz is the tensor's principal value of largest size. A coupling is the size of eQVzz/h, for the isotope's tabulated quadrupole moment Q (Stone, IAEA, INDC(NDS)-0833, 2021). A site's number counts its element's sites in the structure's order.", "Spin–orbit coupling is left out, which can move the gradients at and beside In. In our tests it moved some heavy elements' by next to nothing, and Bi's in Bi₂Se₃ by over half.", "At La1, La2, La3 and Co, a coarser mesh of k-points may change the gradient by up to a quarter, or by 0.04 × 10²¹ V/m² where it is small.", "The remaining notes are on the crystal's structure and ground state.", "r²SCAN puts the magnetic metals Cr, Fe and Co too low in energy beside many of their compounds, so one that has been made can seem unstable, most of all where that element is among its competing phases."], "caution": "The crystal's structure or ground state is in some doubt; see the notes after the results.", "values": {"sites": {"La1": {"Vzz_1e21_V_per_m2": 11.0, "asymmetry": 0.21, "isotope": "139La", "quadrupole_coupling_size_MHz": 54.8, "highest_NQR_line_MHz": 11.7}, "La2": {"Vzz_1e21_V_per_m2": 6.44, "asymmetry": 0.26, "isotope": "139La", "quadrupole_coupling_size_MHz": 32.1, "highest_NQR_line_MHz": 6.83}, "La3": {"Vzz_1e21_V_per_m2": -3.38, "asymmetry": 0.38, "isotope": "139La", "quadrupole_coupling_size_MHz": 16.8, "highest_NQR_line_MHz": 3.55}, "Co": {"Vzz_1e21_V_per_m2": 7.81, "asymmetry": 0.5, "isotope": "59Co", "quadrupole_coupling_size_MHz": 79.3, "highest_NQR_line_MHz": 16.6}, "In": {"Vzz_1e21_V_per_m2": 4.86, "asymmetry": 0.12, "Vzz_axis": "at 20° to its shortest bond (to In)", "isotope": "115In", "quadrupole_coupling_size_MHz": 90.7, "highest_NQR_line_MHz": 15.1}}}, "structure": {"cell": {"a": 12.322, "b": 5.672, "c": 9.468, "beta": 114.45}, "sites": [["La", "4i", 0.0878, 0, 0.2244], ["La", "4i", 0.1635, 0, 0.656], ["La", "4i", 0.3675, 0, 0.0929], ["Co", "4i", 0.126, 0, 0.9343], ["In", "4i", 0.3991, 0, 0.5445]], "relaxed_in": "r²SCAN", "starting_structure": "a calculated one from the Alexandria database"}, "ground_state": {"method": "r²SCAN", "program": "dft", "energy_above_hull_meV_per_atom": 93, "magnetic_order": "none"}, "notes_on_the_results": {"notes": ["By Löwdin's projections, In's p orbital along the axis of Vzz holds 0.72 electrons, and the two across it 0.81 each on average. These counts move charge from anions to cations, so they compare only between sites with like neighbours, and to about 0.03 electron. In our tests an imbalance of under 0.2 electron followed the gradient poorly.", "The remaining notes are on the crystal's structure and ground state.", "Another structure of this formula, one built by analogy with a form of La₃CoTl, in space group P6_3/mmc, lies 92 meV per atom below the crystal."]}, "run_times": {"this_property": ["r²SCAN single point with electric field gradients, 2 runs (10 atoms): 30 s (726 k-points) and 70 s (1,512 k-points) on 16 vCPUs (Intel Xeon).", "r²SCAN single point (10 atoms, 288 k-points): 35 s on 16 vCPUs (Intel Xeon).", "Together these used 36 vCPU-minutes."]}}